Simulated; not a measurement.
{"formula": "Sr3Mg2", "space_group": "P4/mbm", "property": "orbital make-up of the electronic states", "method": {"name": "r²SCAN, with Löwdin's projections of the states", "program": "our DFT code", "known_error": "In our tests on 61 crystals, our DFT code and VASP agreed within 0.05 eV on a centre and 1 point on a share nine times in ten, but another choice of orbitals often changes a share by 10 to 60% of itself, and typically moves a centre by 0.1 eV, or by 0.3 for an early metal's d and 0.7 for a metal's p."}, "notes": ["Our DFT code projects the states on free atoms' orbitals, made orthogonal by Löwdin's method, and our own script averages over energy, so counts and shares are approximate.", "Densities of states are of both spins, and are converged to about 5%, except beside narrow peaks and in dips. Those at the Fermi level are averaged over about 0.1 eV, so beside a steep edge they take in its tail.", "The rest of the states lies in shells that aren't named, such as most elements' outer s, or in no orbital, as between the atoms. Most metals' empty p shells aren't projected on, so their neighbours' counts and shares take in part of that weight.", "The empty d shell of Sr is projected on for the shares, and not for the counts.", "The d shell of Sr is wide enough to take in part of the neighbours' states, so its weight at the Fermi level can be too high."], "caution": "The crystal's structure or ground state is in some doubt; see the notes after the results.", "structure": {"cell": {"a": 9.351, "c": 4.884}, "sites": [["Sr", "2a", 0, 0, 0], ["Sr", "4h", 0.1696, 0.6696, 0.5], ["Mg", "4g", 0.3798, 0.8798, 0]], "relaxed_in": "r²SCAN", "starting_structure": "a calculated one from the Alexandria database"}, "values": {"states_at_the_fermi_level_per_eV_per_atom": 0.98, "mean_states_per_eV_per_atom_in_ranges_from_the_fermi_level": {"−1.5 to 0 eV": 0.65, "−0.3 to 0 eV": 0.76, "0 to 0.3 eV": 1.16, "0 to 1.5 eV": 1.17}, "shares_at_the_fermi_level_percent": {"Sr 4d": 63, "the rest": 37}, "states_at_the_fermi_level_per_eV_per_atom_of_its_element": {"Sr 4d": 1.03}}, "ground_state": {"method": "r²SCAN", "program": "our DFT code", "energy_above_hull_meV_per_atom": 56, "magnetic_order": "none"}, "notes_on_the_results": {"notes": ["This analysis names no shell of its elements.", "Within 1.5 eV of the Fermi level the density of states, per eV and atom and averaged over about 0.1 eV, is highest (1.45) at +0.40 eV. Within 1.5 eV of the Fermi level it is lowest (0.39) at −1.10 eV.", "The remaining notes are on the crystal's structure and ground state.", "Another structure of this formula, one from Alexandria in space group P4/mmm, lies 22 meV per atom below the crystal."]}, "run_times": {"this_property": ["Our DFT code, r²SCAN single point with density of states (10 atoms, 112 k-points, 686-point k-mesh for the density of states): 11 s on 16 vCPUs (AMD EPYC)."]}}